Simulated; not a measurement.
{"formula": "Ca3Al2O6", "space_group": "I4/mmm", "property": "point defect", "of": {"defect": "N on O's site", "site": ["O", "4e", 0, 0, 0.3031]}, "method": {"name": "r²SCAN supercell at one k-point, searched from several starting structures in PBEsol, relaxed in VASP, given its energies by single points in our DFT code, corrected for its size, and set against HSE06's band edges", "program": "VASP 6.6.1 for the supercells' structures, with our DFT code for their energies, our DFT code for the band edges and the permittivity, and pydefect 0.10.1 for the correction", "known_error": "Twenty-four acceptors' levels were 0.26 eV from measured ones on average, and mostly too deep; formation energies were 0.5 eV off for Schottky and Frenkel pairs, nearly all in halides, and a like calculation of neutral oxygen vacancies was 0.8 eV off. All those tests but the oxygen vacancies' had VASP's energies for the supercells, and not our DFT code's. The cells weren't relaxed again in our DFT code, which would usually change the energies only slightly. A capture's relaxation and emission peak are more sensitive to that."}, "notes": ["Charges from +1 to −1 were calculated, in a supercell of 99 atoms whose images lie 11.0 Å apart. There, at one mean-value k-point, away from Γ, VASP relaxed eleven defect structures with PBEsol, and then, with r²SCAN, the best at each charge that the defect held. A relaxation stops, often at its first step in the second functional, once it is predicted to gain under 4 meV more in the first or 8 meV in the second, and that gain is counted. One that runs out of steps may have up to 50 meV left. The size correction (after Kumagai and Oba) uses a static permittivity of 12.1 to 17.3 by axis. Of two sites it is on the one that is lowest at a charge of −1, by 0.09 eV in PBEsol. Its other charges were started only there, and on another site its levels may differ.", "The remaining notes are on the crystal's structure and ground state.", "The gap in r²SCAN is typically 20 to 30% too narrow, by our tests."], "caution": "Some of these results are doubtful; see the notes after them.", "structure": {"cell": {"a": 3.655, "c": 18.892}, "sites": [["Ca", "2a", 0, 0, 0], ["Ca", "4e", 0, 0, 0.1829], ["Al", "4e", 0, 0, 0.3975], ["O", "4e", 0, 0, 0.3031], ["O", "8g", 0, 0.5, 0.0832]], "relaxed_in": "r²SCAN", "starting_structure": "a calculated one from the Open Quantum Materials Database"}, "values": {"host_band_gap_eV": 4.21, "stable_charges": [1, 0, -1], "transition_levels": [{"charges": "+1/0", "above_valence_band_eV": null, "below_conduction_band_eV": null}, {"charges": "0/-1", "above_valence_band_eV": 1.39, "below_conduction_band_eV": 2.82}], "formation_energy_with_fermi_level_at_valence_band_top_eV": {"+1": null, "0": 2.57, "-1": 3.95}, "formation_energy_with_fermi_level_in_mid_gap_eV": 1.85, "growth_for_these_energies": {"favours_the_defect": "most", "chemical_potentials_from_elements_at_0_K_eV": {"N": -1.03, "O": -4.14}, "in_equilibrium_with": ["the phases into which the crystal would decompose, in its place", "N₂ gas at 1000 K and 1 bar", "solid CaO from the Materials Project", "solid Ca₂Al₂O₅ from the Materials Project", "solid AlN from the Materials Project"]}, "unpaired_electrons": {"+1": null, "0": 1, "-1": 0}, "capture_of_a_carrier": {"charge_before": 0, "captures": "electron", "zero_phonon_line_eV": 2.82, "relaxation_energy_eV": null, "mean_phonon_energy_meV": null, "huang_rhys_factor": null, "classical_barrier_to_nonradiative_capture_eV": null, "emission_peak_if_radiative_eV": null, "emission_width_at_300_K_eV": null}}, "ground_state": {"method": "r²SCAN", "program": "our DFT code", "energy_above_hull_meV_per_atom": 42, "magnetic_order": "none"}, "notes_on_the_results": {"notes": ["Aligned by the mean electrostatic potential, HSE06's valence-band top lies 0.82 eV below r²SCAN's, and its conduction-band bottom 0.18 eV above r²SCAN's, whose gap is 3.21 eV with the supercell's settings. Unless it is said below, a deep level stays put while those edges move, so its depth changes by that edge's shift.", "The formation energies and levels are from single points in our DFT code with r²SCAN, at the same k-point, on the structures that VASP relaxed: the perfect cell's and the defect's at charges of +1, 0 and −1. The elements' energies are our DFT code's too, as the chemical potentials are. The structures, the spins, the orbitals that decide which states count and the relaxation that follows a capture are VASP's. So are r²SCAN's own gap and band edges above.", "At a charge of −1, it has 1 Al at 1.82 Å and 5 Ca at 2.25 to 2.52 Å, where O had 1 Al at 1.78 Å and 5 Ca at 2.27 to 2.60 Å. At a charge of 0, with one unpaired electron and 79% of the atoms' spin on one N, it has 1 Al at 1.87 Å and 5 Ca at 2.34 to 2.65 Å, where O had 1 Al at 1.78 Å and 5 Ca at 2.27 to 2.60 Å. At a charge of +1, it has 1 O at 1.63 Å, 1 Al at 1.84 Å and 3 Ca at 2.37 to 2.50 Å, where O had 1 Al at 1.78 Å and 5 Ca at 2.27 to 2.60 Å (of which 2 Ca are now 2.91 Å away), and lies 0.3 Å off the site, and one O atom has moved 1.0 Å towards the defect's site.", "These energies put the crystal 42 meV per atom above its competing phases of other formulas, so it is taken as level with them, which narrows the chemical potentials' range or fixes them.", "At a charge of 0 the defect can capture an electron from the conduction-band bottom, which frees 2.82 eV. The energy that the atoms then give to phonons is too sensitive to the small forces that were left on the initial structure, so it isn't given, and nor is what follows from it. Any error in HSE06's gap passes into these energies.", "N₂ and O₂ are taken as no richer than at 1000 K and 1 bar, and all else is at 0 K. With the Fermi level less than 0.25 eV below the conduction-band bottom its energy is below zero, so it would form until it had pushed the Fermi level back.", "The level (+1/0) lies inside r²SCAN's own valence band, and would leave the gap if it moved with that edge to HSE06's. Only the nearest neighbours are listed, so longer bonds may be left out. HSE06 often makes so wide a gap too narrow, by a few tenths of an eV or, in the widest, by over 2 eV, so levels may lie further from one edge or both than is given, and one just inside the true gap may be missed. The edges' error also passes into the formation energies of charged states, and of those with a shallow or localised carrier.", "With two or more holes, this defect may have a lower structure than the search found, since the atoms around it can then bond or move in more ways than were tried. So the values that this is likeliest to change aren't given, and the others are for the structures that were found."]}, "run_times": {"this_property": ["Our DFT code, r²SCAN single point, 5 runs: from 6 s (11 atoms, 100 k-points) to 4.2 min (99 atoms, 1 k-point, spin-polarised) on 4 vCPUs (Intel Xeon), summing to 7.0 min.", "Our DFT code, HSE06 single point with band energies (11 atoms, 49 k-points, bands at 1 k-point): 10 s on 16 vCPUs (AMD EPYC).", "Our DFT code, r²SCAN single point with band energies (11 atoms, 144 k-points, bands at 4 k-points): 5 s on 4 vCPUs (Intel Xeon 6975P-C).", "Our DFT code, r²SCAN DFPT Γ-point phonons, permittivity and Born charges with their ground state (11 atoms, 100 k-points, further k-points of its own for the field's response): 15 s on 16 vCPUs (AMD EPYC).", "pydefect, finite-size charge corrections, 12 runs: 2 to 4 s each on 4 vCPUs (AMD EPYC), summing to 31 s.", "Its runs, timed or not, include those on the perfect crystal, and any on an element, but not those behind its hull of competing phases."]}}